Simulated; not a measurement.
{"formula": "Sc3MgZn", "space_group": "Cmcm", "property": "electric field gradients and quadrupole couplings", "method": {"name": "r²SCAN", "program": "dft", "known_error": "In our tests on 74 crystals, none a known magnet or with a U, 83 quadrupole couplings lay typically 10% from the measured ones, but small ones can be far off, and in four salts with nearly degenerate d orbitals Fe's Mössbauer splittings were mostly 1.6 to 3 times too large."}, "notes": ["The gradients are for atoms at rest. Vzz is the tensor's principal value of largest size. A coupling is the size of eQVzz/h, for the isotope's tabulated quadrupole moment Q (Stone, IAEA, INDC(NDS)-0833, 2021). A site's number counts its element's sites in the structure's order.", "The gradients are those of the magnetic state, whose order, uneven filling of the orbitals or slight distortion can give a site a gradient or an asymmetry that the structure's symmetry forbids. Where it makes a site's atoms differ, the largest is given. An NQR line leaves out the hyperfine field of that order, which would split it.", "The remaining notes are on the crystal's structure and ground state.", "r²SCAN can give a metal moments that are too large, or that the real one lacks, and can choose the wrong order."], "caution": "Some of these results are doubtful; see the notes after them.", "values": {"sites": {"Sc1": {"Vzz_1e21_V_per_m2": 0.29, "asymmetry": 0.39, "Vzz_axis": "along c", "isotope": "45Sc", "quadrupole_coupling_size_MHz": 1.55, "highest_NQR_line_MHz": 0.327}, "Sc2": {"Vzz_1e21_V_per_m2": 0.24, "asymmetry": 0.07, "Vzz_axis": "along b", "isotope": "45Sc", "quadrupole_coupling_size_MHz": 1.26, "highest_NQR_line_MHz": 0.271}, "Sc3": {"Vzz_1e21_V_per_m2": -0.5, "asymmetry": 1.0, "isotope": "45Sc", "quadrupole_coupling_size_MHz": 2.66, "highest_NQR_line_MHz": 0.509}, "Mg": {"Vzz_1e21_V_per_m2": -0.4, "asymmetry": 0.05, "isotope": "25Mg", "quadrupole_coupling_size_MHz": 1.95, "highest_NQR_line_MHz": 0.583}, "Zn": {"Vzz_1e21_V_per_m2": 0.33, "asymmetry": 0.2, "isotope": "67Zn", "quadrupole_coupling_size_MHz": 0.977, "highest_NQR_line_MHz": 0.291}}}, "structure": {"cell": {"a": 4.828, "b": 18.517, "c": 4.823}, "sites": [["Sc", "4c", 0, 0.0576, 0.25], ["Sc", "4c", 0, 0.2501, 0.25], ["Sc", "4c", 0, 0.4412, 0.25], ["Mg", "4c", 0, 0.8465, 0.25], ["Zn", "4c", 0, 0.6564, 0.25]], "relaxed_in": "r²SCAN", "starting_structure": "a calculated one from the Alexandria database"}, "ground_state": {"method": "r²SCAN", "program": "dft", "energy_above_hull_meV_per_atom": 57, "magnetic_order": "ferromagnetic"}, "notes_on_the_results": {"notes": ["At Sc2, a coarser mesh of k-points changes the gradient by 6%.", "At Mg and Zn, a coarser mesh of k-points may change the gradient by up to a quarter, or by 0.04 × 10²¹ V/m² where it is small.", "Where the asymmetry is near 1, Vzz's sign and axis say little."]}, "run_times": {"this_property": ["r²SCAN single point with electric field gradients, 2 runs (10 atoms, spin-polarised): 72 s (896 k-points) and 2.3 min (1,728 k-points) on 16 vCPUs (AMD EPYC)."]}}